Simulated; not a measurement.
{"formula": "Pr3Si6N11", "space_group": "P4bm", "property": "relaxed structure and formation energy", "method": {"name": "r²SCAN", "program": "our DFT code", "known_error": "On compounds of trivalent lanthanides with 4f in the core in our tests, it missed measured volumes by 1.5% and five formation enthalpies by 0.1 eV per atom on average. Its competing phases and elements may have used any of our builds. Put on one zero, their energies agreed within 0.13 meV per atom in nine of ten, but about one magnetic run in fifty ended in another state."}, "notes": ["A learned potential took the relaxation's first steps, and DFT finished it. No distortion of lower symmetry was looked for, except any that an order of spins or orbitals brings, so the crystal may be unstable against one.", "The hull is built from a list of measured and predicted phases of these elements, in the same method. Most of those were relaxed by a learned potential and then loosely by DFT, which in a few left the potential's cell as it was.", "A label such as Pr1 counts that element's sites, in the structure's order.", "The formation energy is relative to double hcp Pr, diamond Si and N₂ molecules.", "Our list of phases has no other structure of this formula, so none was compared.", "Pr is calculated as trivalent, with its 4f electrons held in the core, so their moment and levels are left out. Its PAW file is pslibrary's, regenerated with an added f projector that was set by agreement with VASP.", "Holding 4f in the core leaves false steps in formation energy from one lanthanide to the next. The energy above the hull mostly cancels these steps. A frozen 4f shell overstates the lanthanides' contraction. In our r²SCAN tests against measured cells, insulators' volumes were typically 2% too large with Pr or Nd and 1 to 2% too small with Dy to Tm, against 0.5% too large with Y, La or Lu.", "The gap in r²SCAN is usually too narrow, but the 4f levels that are left out, above all Pr's and Tb's, can really lie inside a wide gap, and make the real one narrower still."], "structure": {"cell": {"a": 10.131, "c": 4.861}, "sites": [["Pr", "2a", 0, 0, 0], ["Pr", "4c", 0.1817, 0.6817, 0.0173], ["Si", "4c", 0.383, 0.883, 0.0502], ["Si", "8d", 0.0788, 0.2093, 0.5404], ["N", "2b", 0.5, 0, 0.0774], ["N", "4c", 0.3464, 0.8464, 0.7046], ["N", "8d", 0.0754, 0.2312, 0.188], ["N", "8d", 0.0797, 0.8211, 0.6489]], "relaxed_in": "r²SCAN", "before_relaxation": {"source": "a measured one from the Crystallography Open Database", "space_group": "P4bm", "cell": {"a": 10.099, "c": 4.843}, "sites": [["Pr", "2a", 0, 0, 0], ["Pr", "4c", 0.1812, 0.6812, 0.0151], ["Si", "4c", 0.3828, 0.8828, 0.0513], ["Si", "8d", 0.0782, 0.2094, 0.5407], ["N", "2b", 0.5, 0, 0.0829], ["N", "4c", 0.347, 0.847, 0.7041], ["N", "8d", 0.0749, 0.23, 0.1845], ["N", "8d", 0.0799, 0.8214, 0.6533]]}}, "values": {"formation_energy_eV_per_atom": -1.49, "energy_above_hull_meV_per_atom": 0, "band_gap_eV": 3.35, "gap_is_direct": true, "least_direct_gap_eV": 3.35, "density_g_per_cm3": 4.96, "volume_Å3_per_atom": 12.47, "magnetic_order_without_4f_moments": "none", "dimensions_of_bonding": 3, "is_polar": true, "nearest_neighbours_Å": {"Si–N": 1.68, "Pr–N": 2.5}, "neighbours": {"Pr1": "8 N (4 at 2.62 and 4 at 2.63 Å), 8 Si (4 at 3.18 and 4 at 3.47 Å) and 4 Pr at 3.71 Å", "Pr2": "8 N at 2.50 to 2.87 Å, 5 Si (1 at 2.89, 2 at 3.10 and 2 at 3.37 Å) and 2 Pr at 3.71 Å [2 more N at 3.53 Å]", "Si1": "4 N (1 at 1.68, 2 at 1.73 and 1 at 1.76 Å), 3 Pr (1 at 2.89 and 2 at 3.10 Å) and 4 Si (2 at 2.99 and 2 at 3.06 Å) [SiN₄ tetrahedron, angles 104 to 115°]", "Si2": "4 N at 1.72 to 1.77 Å, 3 Si (1 at 2.99, 1 at 3.04 and 1 at 3.06 Å) and 1 Pr at 3.18 Å [SiN₄ tetrahedron, angles 102 to 114°]", "N1": "2 Si at 1.68 Å (171° apart) and 2 Pr at 2.62 Å", "N2": "3 Si (1 at 1.76 and 2 at 1.77 Å) and 1 Pr at 2.81 Å", "N3": "2 Si at 1.73 Å (120° apart) and 3 Pr (1 at 2.63, 1 at 2.64 and 1 at 2.87 Å)", "N4": "2 Si at 1.72 and 1.74 Å (136° apart) and 2 Pr at 2.50 and 2.62 Å"}, "lowest_mixture_of_other_formulas": [{"formula": "PrSi3N5", "space_group": "P2_12_12_1", "share_of_atoms": 0.787, "formation_energy_eV_per_atom": -1.439, "structure_is_from": "the Materials Project"}, {"formula": "Pr5Si3N9", "space_group": "Cmce", "share_of_atoms": 0.212, "formation_energy_eV_per_atom": -1.497, "structure_is_from": "the Materials Project"}], "energy_above_that_mixture_meV_per_atom": -39}, "measured": ["Measured at an unlisted temperature: a = 10.099 Å and c = 4.843 Å (Zeitschrift für Kristallographie 211, 254, 1996; COD 8103855). The relaxed volume is 1.0% larger. In the measured cell, the relaxed fractional coordinates put every atom within 0.03 Å of its measured place.", "Measured: volume 12.35 Å³/atom (diffraction)."], "notes_on_the_results": {"notes": ["Through its 8 N, Pr1 shares faces with 4 Pr, edges with 4 Si, and corners with 8 Si. Through its 8 N, Pr2 shares faces with 2 Pr and 1 Si, edges with 4 Si, and corners with 5 Pr and 6 Si. Through its 4 N, Si1 shares a face with 1 Pr, edges with 2 Pr, and corners with 2 Pr and 5 Si (Si–N–Si 120 to 171°). Through its 4 N, Si2 shares edges with 2 Pr, and corners with 4 Pr and 5 Si (Si–N–Si 118 to 136°).", "The relaxed crystal is itself among the listed phases, one from the Materials Project, and the Materials Project or the COD lists a sample in its space group.", "No moments survive from a start with parallel spins.", "The band gap is direct, at Z."]}, "run_times": {"relaxation_and_ground_state": ["The learned potential PET-OMat, first guess at the structure, which DFT may not use (40 atoms): 21 s on 4 vCPUs (AMD EPYC).", "Our DFT code, r²SCAN single point (40 atoms, 24 k-points, spin-polarised): 54 s on 4 vCPUs (AMD EPYC).", "Our DFT code, r²SCAN single point (40 atoms, 72 k-points): 15 s on 16 vCPUs (AMD EPYC).", "Our DFT code, r²SCAN relaxation (40 atoms, 24 k-points, 6 steps): 15 s on 16 vCPUs (AMD EPYC).", "Our DFT code, r²SCAN single point with band energies (40 atoms, 24 k-points, bands at 39 k-points): 27 s on 16 vCPUs (AMD EPYC).", "Our DFT code, r²SCAN single point with band energies (40 atoms, 24 k-points, bands at 3 k-points): 32 s on 4 vCPUs (AMD EPYC).", "Together these used 22 vCPU-minutes."]}}